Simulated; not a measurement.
{"title": "A matched pair for the selective deposition of Mo: MoOCl₄, with no inhibitor, on TiN(100) and on SiO₂", "precursor": "MoOCl₄ [tetrachlorooxomolybdenum]", "co-reactant": "H₂ [hydrogen]", "series": ["Selective deposition: MoOCl₄ [tetrachlorooxomolybdenum], with no inhibitor, on two surfaces. The first is each member in turn, and the second is amorphous SiO₂ with 4.1 OH per nm²", "Selective deposition: each precursor, with no inhibitor, on two surfaces. The first is bare TiN(100), and the second is amorphous SiO₂ with 4.1 OH per nm²"], "method": "Plane-wave PAW DFT, on periodic slabs. Learned potentials quenched any glass and proposed the poses and paths, and r²SCAN+rVV10 refined the lowest, so it gives the structures, bond lengths and charges. The other functionals' energies are single points on those structures, with hybrids only where the slab has a gap. A lower pose or path may exist, and only a few sorts of first reaction were searched.", "known_errors": "Such calculations failed our test of whether they predict a measured selectivity. A kinetic rule, which we fixed beforehand, turned their energies into a call of growth on one surface, on the other, or with no selectivity. It was right for 22 of 50 published cases (44%), where always saying “no selectivity” is right for 25. Of the 25 selective cases it got 6 and had 3 backwards, and it called 9 of the other 25 selective. Where all the functionals agreed it was right for 19 of 38. On 24 further cases it got 11, as does that same guess. This tests the slabs, the energies and that rule together, and says nothing of any one energy's accuracy. The simpler comparisons of rates that are given here weren't tested themselves, and neither they nor the methods' agreement should be read as a forecast of whether or where a film grows. Each surface is one small, ideal patch, which is taken to stay as it is. A rate is that of the most reactive site that was found, however scarce, so a face with few such sites can seem as reactive as one with many. Steps, grain boundaries, dirt, later reactions, the precursor's decomposition in the gas and the growth of nuclei are left out, so a ratio of first steps' rates isn't a film's selectivity. This method's transition states missed our check against measurements: r²SCAN+rVV10 put 18 of 19, mostly of small molecules on silicon and metals, lower against the gas than experiments do, and was off by 0.38 eV on average (76% of their mean size, or 3.7 decades in a rate at 250 °C), and rev-vdW-DF2 by 0.30 eV (59%). A second check judged r²SCAN+rVV10's mean errors by pass marks that we fixed beforehand. Its measurements are mostly of small molecules, and its desorptions mostly of weakly bound ones, near 200 K. The 55 free-energy barriers to desorption from metals were 22% off, mostly too high, which passes, but is no better than guessing one value for all (rev-vdW-DF2 was 30% off, mostly too low, and misses). Without Au and Ag r²SCAN+rVV10's error is 32%, which would miss. The 31 on bare oxides and graphite were 18% off, which passes (rev-vdW-DF2 was 29% off, and misses). The 20 prefactors of desorption were 1.5 decades off, mostly too high, which only just passes, but is no better than guessing one value for all. The 16 free-energy barriers to a first reaction on metals were 26% off, mostly too low, which misses (rev-vdW-DF2 was 26% off, mostly too low, and misses). The 14 free-energy barriers to a layer's decomposition on metals were 51% off, mostly too high, which misses, and is no better than guessing one value for all (rev-vdW-DF2 was 50% off, and misses). The worst was four times too high, in a perfect layer that left its fragments no free site, and 3 more layers gave no value. The 10 chances that a precursor reacts at a collision were 4.2 decades off, too high in 8, which misses, and is no better than guessing one value for all (rev-vdW-DF2 was 4.0 decades off, too high in 8, and misses). About half of those references are our estimates from the dose that saturates a face, whereas the calculation is for its best site. The 12 chances that H₂ or CH₄ reacts at a collision with a metal were 1.6 decades off, too high in 12, which passes (rev-vdW-DF2 was 1.0 decades off, too high in 10, and passes). The 43 full layers' densities were 27% off, which misses. On metals the outcome was right for 42 of 43 molecules that react on heating, and 18 of 27 that leave whole, which misses. Another 5 of its slowest cases hadn't ended. No rate was checked for a precursor of Mo, Ru or Hf, on a native oxide, or for any precursor on a layer. The SiO₂ slab isn't in its lowest form. The values here count from the slab as it was prepared, unless they say otherwise.", "definitions": "Energies are electronic ones, in eV, with no zero-point term. A binding energy, a top and a reaction energy count from the surface and the molecule apart, and are negative where they lie lower. A reaction's top is its highest saddle, or what stands in for one, and its products may lie higher still. Its barrier is that top above the whole molecule's bound state, as it's given. No barrier was searched between that state and the gas or a path's start, so the desorption barrier is taken as the binding's size. A reaction's values are those of the site where its path was followed, and its product may lie lower at another. A table of the fastest reaction's rates takes each method's own fastest at each temperature. A star marks what is bound to the surface, and ·H a molecule or ligand that has taken up a hydrogen.", "rates": {"about": "Rates are by transition-state theory, from each named method's energies on r²SCAN+rVV10's structures, with a value for each temperature. The spread is the range of the methods' logarithms. rev-vdW-DF2 and optB88-vdW are close kin, so their agreement shows little. Gases are ideal, with their translation, rigid rotation, symmetry number and spin. Calculated vibrations are r²SCAN+rVV10's harmonic ones, of the whole molecule and of the surface's light atoms that it engages. A small imaginary one counts as real, and any under 50 cm⁻¹ is raised to that. Estimated vibrations come from a rule of ours, which turns a gas's rigid motions into soft vibrations and is fitted to calculated ones, so their prefactors are only typical ones. On 919 calculated states, most of them outside that fit, it misses the free energy's thermal part by 12% on average (about 13-fold in a rate at 280 °C), and by far more with bulky ligands, so it's shifted to match a like calculated state where there is one. Where H₂ meets a precursor's fragment, the estimate for a top or an added product is instead the median of the like calculated ones, which misses those by 7% on average. Every site is taken to cover 0.2 nm², to match the calculated one, to ignore its neighbours and to trap each molecule that strikes it while it's empty. Desorption follows from that by detailed balance. “At once” marks a constant over kT/h, about 10¹³ s⁻¹, where this theory fails and no spread is given. A reaction's rate is how fast an unreacted site is converted for good, if that were its only reaction. A product can fall back until its by-product leaves, or until a further step uses it up, which is assumed to take a second. Only the time that a site spends unreacted is counted, so a rate can exceed that step's. An H atom that splits off an arriving molecule on a metal is assumed not to return. The rate includes the wait for a molecule, so it can't exceed the collisions, and methods that all reach that limit may still differ on the barrier. Tunnelling, other conformers and a weakly bound molecule's free gliding are left out, so the spread isn't the whole error. These are single steps on an ideal face, and not rates of growth.", "celsius": [250, 400, 550], "pressures_Pa": {"precursor": 10, "co-reactant": 100}}, "surfaces": {"TiN(100)": {"is": "bare TiN(100)", "work_function_eV": {"r²SCAN+rVV10": 2.79}}, "SiO₂": {"is": "amorphous SiO₂ with 4.1 OH per nm²", "note": "This is one patch of 1.5 nm² of one glass, whose sites differ from each other and from other patches'. It has strained small rings, and hollows about 5 Å deep.", "slab's_band_edges_from_the_vacuum_eV": {"r²SCAN+rVV10": {"highest_filled": -8.15, "lowest_empty": -1.93}, "HSE06-D3(BJ)": {"highest_filled": -9.09, "lowest_empty": -1.75}}}}, "precursor_on_the_clean_surfaces": {"TiN(100)": {"cell": "1.16 nm², 104 atoms before the gas, 3×3 k-points and 540 eV", "doubts": ["Some of these results are doubtful; see the notes after them."], "whole_molecule": {"held_by": "1 bond between its O and the face's Ti, 3 bonds between its Cl and the face's Ti and 1 bond between its Mo and the face's N", "shortest_distances_Å": {"its O to the face's Ti": 1.75, "its Cl to the face's Ti": 2.41, "its Mo to the face's N": 2.2}, "its_most_stretched_bond": "Mo–O, by 22%", "bader_charge_of_the_bound_molecule_e": -1.71, "binding_energy_eV": {"r²SCAN+rVV10": -6.12, "rev-vdW-DF2": -5.04, "optB88-vdW": -5.32, "spread": "1.08 eV (18%)"}, "vibrations": "calculated", "desorption": {"log10_prefactor_per_second_at_400_C": 18.3, "log10_rate_constant_per_second": {"r²SCAN+rVV10": [-39.4, -26.5, -18.4], "rev-vdW-DF2": [-29.1, -18.5, -11.8], "optB88-vdW": [-31.7, -20.5, -13.5], "spread": [10.3, 8.0, 6.6]}}}, "fastest_reaction_by_r²SCAN+rVV10_at_400_C": {"equation": "MoOCl₄ → MoOCl₃* + Cl*", "doubts": ["Some of these results are doubtful; see the notes after them."], "sort": "scission of its Mo–Cl bond", "lengths_at_its_top_Å": {"Mo–Cl, parting": 3.35}, "bader_charge_of_the_gas's_atoms_at_its_end_e": -2.06, "barrier_eV": {"r²SCAN+rVV10": 0.66, "rev-vdW-DF2": 0.57, "optB88-vdW": 0.55, "spread": "0.11 eV (17%)"}, "top_eV": {"r²SCAN+rVV10": -5.46, "rev-vdW-DF2": -4.47, "optB88-vdW": -4.76, "spread": "0.99 eV (18%)"}, "reaction_energy_eV": {"r²SCAN+rVV10": -6.42, "rev-vdW-DF2": -5.38, "optB88-vdW": -5.67, "spread": "1.04 eV (16%)"}, "vibrations": "calculated", "log10_prefactor_per_second_at_400_C": 12.6, "notes_on_the_results": {"doubts": ["By r²SCAN+rVV10 at 400 °C its product mostly falls back, so its rate rests on the assumed further step, and would be higher if that is quicker."]}}, "log10_rate_of_the_fastest_reaction_per_site_per_second": {"r²SCAN+rVV10": [2.8, 2.1, 1.7], "rev-vdW-DF2": [3.1, 2.4, 2.0], "optB88-vdW": [3.2, 2.5, 2.1], "spread": [0.4, 0.4, 0.4]}, "notes_on_the_results": {"doubts": ["The bound molecule has a bond far longer than in the gas (Mo–O, by 22%), so it's only loosely called whole."]}}, "SiO₂": {"cell": "1.45 nm², 101 atoms before the gas, 1×1 k-points and 540 eV", "whole_molecule": {"held_by": "1 bond between its Mo and the face's O and 1 hydrogen bond between its Cl and the face's H", "shortest_distances_Å": {"its Mo to the face's O": 2.42, "its Cl to the face's H": 2.36}, "its_most_stretched_bond": "Mo–Cl, by 4%", "bader_charge_of_the_bound_molecule_e": -0.02, "binding_energy_eV": {"r²SCAN+rVV10": -0.96, "rev-vdW-DF2": -0.78, "optB88-vdW": -0.95, "HSE06-D3(BJ)": -0.97, "ωB97M-V": -0.99, "spread": "0.21 eV (22%)"}, "vibrations": "calculated", "desorption": {"log10_prefactor_per_second_at_400_C": 17.2, "log10_rate_constant_per_second": {"r²SCAN+rVV10": [9.2, 11.0, 12.1], "rev-vdW-DF2": [10.9, 12.3, 13.2], "optB88-vdW": [9.3, 11.0, 12.1], "HSE06-D3(BJ)": [9.0, 10.9, 12.0], "ωB97M-V": [8.9, 10.7, 11.9], "spread": [2.0, 1.6, 1.3]}}}, "fastest_reaction_by_r²SCAN+rVV10_at_400_C": {"equation": "O–H* + MoOCl₄ → O–MoOCl₃* + HCl", "doubts": ["Some of these results are doubtful; see the notes after them."], "sort": "exchange of its Cl with the face's O–H", "lengths_at_its_top_Å": {"O–Mo, forming": 3.18}, "barrier_eV": {"r²SCAN+rVV10": 0.66, "rev-vdW-DF2": 0.58, "optB88-vdW": 0.61, "HSE06-D3(BJ)": 0.63, "ωB97M-V": 0.68, "spread": "0.10 eV (15%)"}, "top_eV": {"r²SCAN+rVV10": -0.3, "rev-vdW-DF2": -0.2, "optB88-vdW": -0.33, "HSE06-D3(BJ)": -0.34, "ωB97M-V": -0.31, "spread": "0.14 eV (47%)"}, "reaction_energy_with_the_by_product_in_the_gas_eV": {"r²SCAN+rVV10": 0.03, "rev-vdW-DF2": 0.08, "optB88-vdW": -0.03, "HSE06-D3(BJ)": -0.04, "ωB97M-V": -0.06, "spread": "0.14 eV"}, "the_same_with_the_product_settled_to_a_lower_form_which_the_rates_do_not_use_eV": {"r²SCAN+rVV10": -0.5, "rev-vdW-DF2": -0.35, "optB88-vdW": -0.5, "HSE06-D3(BJ)": -0.54, "ωB97M-V": -0.63, "spread": "0.28 eV (56%)"}, "desorption_barrier_of_the_by_product_eV": {"r²SCAN+rVV10": 0.5, "rev-vdW-DF2": 0.4, "optB88-vdW": 0.44, "HSE06-D3(BJ)": 0.42, "ωB97M-V": 0.36, "spread": "0.14 eV (28%)"}, "vibrations": "calculated", "log10_prefactor_per_second_at_400_C": 13.0, "notes_on_the_results": {"doubts": ["Its top is that of an earlier step, on the one way that DFT traced back from its path's start, and another way might be lower."]}}, "log10_rate_of_the_fastest_reaction_per_site_per_second": {"r²SCAN+rVV10": [1.4, 1.0, 0.8], "rev-vdW-DF2": [0.5, 0.3, 0.2], "optB88-vdW": [1.8, 1.3, 1.0], "HSE06-D3(BJ)": [1.9, 1.4, 1.1], "ωB97M-V": [1.6, 1.1, 0.9], "spread": [1.4, 1.1, 0.9]}, "other_reactions": [{"equation": "O–H* + MoOCl₄ → O–MoCl₄(OH)*", "doubts": ["Some of these results are doubtful; see the notes after them."], "r²SCAN+rVV10": {"top_eV": -0.11, "reaction_energy_eV": -0.13}, "notes_on_the_results": {"doubts": ["At 400 °C its product mostly falls back.", "Its product is only a shoulder just past the saddle, and no settled form of it was found."]}}]}}, "co_reactant_on_the_clean_surface": {"TiN(100)": {"cell": "1.16 nm², 104 atoms before the gas, 3×3 k-points and 510 eV", "whole_molecule": {"held_by": "no bond or hydrogen bond, going by distances", "shortest_distances_Å": {"its H to the face's Ti": 2.24}, "bader_charge_of_the_bound_molecule_e": -0.02, "binding_energy_eV": {"r²SCAN+rVV10": -0.18, "rev-vdW-DF2": -0.12, "optB88-vdW": -0.13, "spread": "0.06 eV (33%)"}, "vibrations": "calculated", "desorption": {"log10_rate_constant_per_second": {"r²SCAN+rVV10": ["at once", "at once", "at once"], "rev-vdW-DF2": ["at once", "at once", "at once"], "optB88-vdW": ["at once", "at once", "at once"]}}}, "fastest_reaction_by_r²SCAN+rVV10_at_400_C": {"equation": "H₂ → H* + H*, on the face's metal atoms", "doubts": ["Some of these results are doubtful; see the notes after them."], "sort": "scission of its H–H bond on the face's metal atoms", "lengths_at_its_top_Å": {"H–H, parting": 1.4}, "bader_charge_of_the_gas's_atoms_at_its_end_e": -1.01, "barrier_eV": {"r²SCAN+rVV10": 1.18, "rev-vdW-DF2": 1.27, "optB88-vdW": 1.26, "spread": "0.09 eV (8%)"}, "top_eV": {"r²SCAN+rVV10": 1.01, "rev-vdW-DF2": 1.16, "optB88-vdW": 1.13, "spread": "0.15 eV (15%)"}, "reaction_energy_eV": {"r²SCAN+rVV10": 0.34, "rev-vdW-DF2": 0.64, "optB88-vdW": 0.52, "spread": "0.30 eV (88%)"}, "vibrations": "calculated", "log10_prefactor_per_second_at_400_C": 12.2, "notes_on_the_results": {"doubts": ["By r²SCAN+rVV10 at 400 °C its H could return within a second, so its rate holds only if that H is carried off."]}}, "log10_rate_of_the_fastest_reaction_per_site_per_second": {"r²SCAN+rVV10": [-5.1, -3.0, -1.7], "rev-vdW-DF2": [-6.6, -4.2, -2.6], "optB88-vdW": [-6.3, -4.0, -2.5], "spread": [1.5, 1.2, 0.9]}, "other_reactions": [{"equation": "H₂ → H* + H*, with one H going to the face's N", "r²SCAN+rVV10": {"top_eV": 0.68, "reaction_energy_eV": 0.59}, "notes_on_the_results": {"doubts": ["At 400 °C its product mostly falls back."]}}]}}, "co_reactant_on_what_the_precursor_leaves_at_250_C": {"SiO₂": {"the_fragment": "It's the product of O–H* + MoOCl₄ → O–MoOCl₃* + HCl. The fragment is taken as given. By r²SCAN+rVV10 at 250 °C and 10 Pa it forms at 10^1.4 s⁻¹ for each site. That first reaction has doubts of its own. An atom that is called the face's may be the fragment's.", "cell": "1.45 nm², 105 atoms before the gas, 1×1 k-points and 540 eV", "whole_molecule": {"held_by": "no bond or hydrogen bond, going by distances", "shortest_distances_Å": {"its H to the face's Cl": 3.47}, "bader_charge_of_the_bound_molecule_e": 0.0, "binding_energy_eV": {"r²SCAN+rVV10": -0.02, "rev-vdW-DF2": -0.02, "optB88-vdW": -0.03, "HSE06-D3(BJ)": -0.04, "ωB97M-V": -0.03, "spread": "0.02 eV"}, "vibrations": "calculated", "desorption": {"log10_prefactor_per_second_at_400_C": 11.1, "log10_rate_constant_per_second": {"r²SCAN+rVV10": [12.0, 11.8, 11.6], "rev-vdW-DF2": [11.9, 11.8, 11.6], "optB88-vdW": [11.9, 11.7, 11.6], "HSE06-D3(BJ)": [11.8, 11.7, 11.5], "ωB97M-V": [11.9, 11.7, 11.6], "spread": [0.2, 0.1, 0.1]}}}, "fastest_reaction_by_r²SCAN+rVV10_at_400_C": {"equation": "MoOCl₃* + H₂ → MoHOCl₂* + HCl", "sort": "transfer of its hydrogen to the fragment's Cl", "lengths_at_its_top_Å": {"H–H, parting": 0.79, "H–Cl, forming": 2.05, "Mo–H, forming": 2.06}, "barrier_eV": {"r²SCAN+rVV10": 1.24, "rev-vdW-DF2": 1.26, "optB88-vdW": 1.28, "HSE06-D3(BJ)": 1.26, "ωB97M-V": 1.21, "spread": "0.07 eV (6%)"}, "top_eV": {"r²SCAN+rVV10": 1.21, "rev-vdW-DF2": 1.24, "optB88-vdW": 1.25, "HSE06-D3(BJ)": 1.22, "ωB97M-V": 1.18, "spread": "0.07 eV (6%)"}, "reaction_energy_with_the_by_product_in_the_gas_eV": {"r²SCAN+rVV10": 1.04, "rev-vdW-DF2": 1.02, "optB88-vdW": 1.09, "HSE06-D3(BJ)": 0.84, "ωB97M-V": 0.74, "spread": "0.35 eV (34%)"}, "desorption_barrier_of_the_by_product_eV": {"r²SCAN+rVV10": 0.39, "rev-vdW-DF2": 0.35, "optB88-vdW": 0.45, "HSE06-D3(BJ)": 0.42, "ωB97M-V": 0.39, "spread": "0.10 eV (26%)"}, "vibrations": "calculated", "log10_prefactor_per_second_at_400_C": 8.9}, "log10_rate_of_the_fastest_reaction_per_site_per_second": {"r²SCAN+rVV10": [-8.8, -6.0, -4.2], "rev-vdW-DF2": [-9.0, -6.2, -4.3], "optB88-vdW": [-9.1, -6.2, -4.4], "HSE06-D3(BJ)": [-8.8, -6.0, -4.2], "ωB97M-V": [-8.5, -5.8, -4.0], "spread": [0.6, 0.4, 0.4]}, "other_reactions": [{"equation": "MoOCl₃* + H₂ → MoHCl₃(OH)*", "r²SCAN+rVV10": {"top_eV": 2.19, "reaction_energy_eV": 1.09}, "notes_on_the_results": {"doubts": ["At 400 °C its product mostly falls back."]}}]}}, "comparison": {"about": "These are calculated steps on ideal slabs, and no forecast of whether or where a film grows, even where the methods agree. A rule that we built on such steps called 22 of 50 published cases of selective deposition rightly (44%), where always saying “no selectivity” gets 25. What follows comes from the same states as the rates above. The precursor's uptake is how often an empty site gains it for at least a second. Where the bound molecule stays that long, every collision is assumed to count, less any that a calculated saddle before that state turns back. Otherwise it's the collisions times the chance of its likeliest reaction that leaves its central atom there. It has a range where a product can fall back or carry that atom off, or where the whole molecule, if it ignored its neighbours, would fill most sites but leaves within a second, as the further step that uses that state up takes a second or no time. Where r²SCAN+rVV10 has a by-product leave within that second, its calculated exit is the further step, and gives no range.", "log10_of_the_precursor's_uptake_on_TiN(100)_over_that_on_SiO₂": {"r²SCAN+rVV10": [2.7, 3.1, 3.3], "rev-vdW-DF2": [3.6, 3.8, 3.8], "optB88-vdW": [2.4, 2.8, 3.0], "spread": [1.2, 1.0, 0.8]}, "at_400_C": "By r²SCAN+rVV10, on TiN(100) the precursor binds by 6.1 eV and stays, and is assumed to be taken up at every collision, which is an upper limit, as any barrier on its way in is left out. On TiN(100) its bound state already has a bond far longer than in the gas, and so is partly reacted. On SiO₂ the precursor is taken up by reacting (O–H* + MoOCl₄ → O–MoOCl₃* + HCl), at about 10^1 s⁻¹. On SiO₂ that reaction may have an easier way than the one that is given, so the rate may be too low. Its calculated uptake is at least tenfold faster on TiN(100) by all 3 methods. It's over 1 s⁻¹ on both by all 3 methods."}, "run_times": {"about": "Measured hours of all the calculations that this pair draws on, most of which other records share. A card is a GPU.", "programs": ["dft", "dft", "PET-MAD-S 1.6.0", "simple-dftd3 1.7"], "r²SCAN+rVV10": {"core_hours": 334.78}, "rev-vdW-DF2": {"core_hours": 24.07}, "optB88-vdW": {"core_hours": 22.14}, "HSE06-D3(BJ)": {"core_hours": 8.16, "card_hours": 0.06}, "ωB97M-V": {"core_hours": 15.48, "card_hours": 0.13}, "searches, and other runs": {"core_hours": 152.14, "card_hours": 0.1}}}